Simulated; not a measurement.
{"formula": "In2MoO4(TeO3)2", "space_group": "P2_1/c", "property": "band gap under pressure", "method": {"name": "r²SCAN+rVV10, from cells of slightly less and more volume with the shape and atoms relaxed, at 0 K", "program": "dft", "known_error": "In our tests of r²SCAN on nine mostly stiff crystals without moments, the gap's dE/d ln V was on average 1.0 eV from the measured one and its dE/dP 7 meV per GPa, though a soft crystal's error per GPa can be many times that."}, "notes": ["The slopes leave out spin–orbit coupling, which can change them.", "The remaining notes are on the crystal's structure and ground state.", "In a wide-gap oxide of Ti, V, Nb, Ta, Mo or W, the gap in r²SCAN+rVV10 is typically 0 to 15% below the measured edge of absorption, by our tests."], "caution": "Some of these results are doubtful; see the notes after them.", "values": {"gap_slope_with_pressure_meV_per_GPa": -33.1, "gap_slope_with_log_volume_eV": 1.78, "least_direct_gap_slope_with_log_volume_eV": null, "hydrostatic_bulk_modulus_GPa": 53.9}, "structure": {"cell": {"a": 11.97, "b": 5.341, "c": 16.88, "beta": 131.83}, "sites": [["In", "4e", 0.0312, 0.2079, 0.1863], ["In", "4e", 0.1811, 0.7408, 0.1252], ["Mo", "4e", 0.3305, 0.7302, 0.3924], ["Te", "4e", 0.1879, 0.1945, 0.4657], ["Te", "4e", 0.3923, 0.2346, 0.7649], ["O", "4e", 0.0163, 0.1044, 0.9153], ["O", "4e", 0.0824, 0.0486, 0.3256], ["O", "4e", 0.1023, 0.5926, 0.9791], ["O", "4e", 0.189, 0.5306, 0.3732], ["O", "4e", 0.2067, 0.0759, 0.7186], ["O", "4e", 0.2549, 0.5687, 0.779], ["O", "4e", 0.2757, 0.0847, 0.134], ["O", "4e", 0.393, 0.5825, 0.9989], ["O", "4e", 0.3973, 0.5571, 0.2021], ["O", "4e", 0.48, 0.5783, 0.418]], "relaxed_in": "r²SCAN+rVV10", "starting_structure": "a measured one from the Crystallography Open Database"}, "ground_state": {"method": "r²SCAN+rVV10", "program": "dft", "energy_above_hull_meV_per_atom": 0, "band_gap_eV": 3.07, "band_gap_with_spin_orbit_eV": 3.06, "magnetic_order": "none"}, "notes_on_the_results": {"notes": ["With 2% less and more volume (steps of 0.02 in ln V), and the shape and atoms relaxed, the pressure changes by +1.20 and −0.95 GPa, which is a bulk modulus of 53.9 GPa. Each 1% of volume changes a by 0.21%, b by 0.25% and c by 0.18%, and the angles too.", "The r²SCAN+rVV10 gap changes by −41 meV when squeezed and by +30 meV when stretched, so dE/d ln V is 1.78 eV and dE/dP is −33.1 meV per GPa.", "The least direct gap changes by −72 meV when squeezed and by +30 meV when stretched. Those make no single slope. The squeezed side alone gives a dE/d ln V of 3.60 eV and the stretched side 1.48, and neither counts as a result."]}, "run_times": {"this_property": ["r²SCAN+rVV10 relaxation in a fixed cell, 7 runs (60 atoms, 60 k-points): from 35 s (1 step) to 4.2 min (6 steps) on 16 vCPUs, summing to 16 min.", "r²SCAN+rVV10 single point with band energies, 3 runs (60 atoms, 12 k-points, bands at 20 k-points): 21 to 27 s each on 16 vCPUs (AMD EPYC), summing to 70 s.", "Together these used 4.7 vCPU-hours."]}}